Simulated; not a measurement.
{"formula": "C10H10N4", "space_group": "P2_12_12", "property": "relaxed structure and formation energy", "method": {"name": "r²SCAN+rVV10", "program": "dft", "known_error": "On molecular and organic crystals with hydrogen in our tests, none with a Hubbard U, it put 14 formation energies 0.1 eV per atom below their measured enthalpies, and made volumes 5% too small, on average. Its competing phases and elements may have used any of our builds. Put on one zero, their energies agreed within 0.13 meV per atom in nine of ten, but about one magnetic run in fifty ended in another state."}, "notes": ["The hull is built from a list of measured and predicted phases of these elements, in the same method. Most of those were relaxed by a learned potential and then loosely by DFT, which in a few left the potential's cell as it was.", "The formation energy leaves out zero-point energy, which matters with so much hydrogen.", "The cohesive energy is relative to free atoms, and not to free molecules.", "An organic compound can lie far above the hull and still keep, since its bonds change only over high barriers.", "The groups are judged by their atoms' distances, and leave out bonds to metals.", "A label such as C1 counts that element's sites, in the structure's order.", "The formation energy is relative to graphite, H₂ molecules and N₂ molecules.", "Our list of phases has no other structure of this formula, so none was compared.", "In a crystal of molecules, the gap in r²SCAN+rVV10 was typically 35 to 45% narrower than by G₀W₀ in our tests."], "values": {"formation_energy_eV_per_atom": -0.002, "energy_above_hull_meV_per_atom": 205, "cohesive_energy_eV_per_atom": 4.99, "band_gap_eV": 2.69, "gap_is_direct": false, "least_direct_gap_eV": 2.92, "density_g_per_cm3": 1.48, "volume_Å3_per_atom": 8.72, "magnetic_order": "none", "covalent_groups_of_non_metals_per_formula_unit": {"C10H10N4": 1}, "dimensions_of_bonding": 0, "is_polar": false, "nearest_neighbours_Å": {"C–H": 1.09, "C–N": 1.33, "C–C": 1.39}, "neighbours": {"C1": "1 N at 1.34 Å and 2 C at 1.40 and 1.49 Å", "C2": "1 H at 1.09 Å, 1 N at 1.33 Å and 1 C at 1.39 Å (N–C–C 124°)", "C3": "3 C (1 at 1.39, 1 at 1.40 and 1 at 1.49 Å)", "C4": "3 H at 1.09 Å and 1 C at 1.49 Å", "C5": "1 H at 1.09 Å and 2 N at 1.33 Å (N–C–N 126°)", "H1, H2, H3, H4 and H5": "1 C at 1.09 Å", "N1 and N2": "2 C at 1.33 to 1.34 Å (115 to 118° apart)"}, "lowest_mixture_of_other_formulas": [{"formula": "NH3", "space_group": "P2_13", "share_of_atoms": 0.5, "formation_energy_eV_per_atom": -0.365, "structure_is_from": "the Materials Project"}, {"formula": "C", "share_of_atoms": 0.396}, {"formula": "C3H6N6", "space_group": "P2_1/c", "share_of_atoms": 0.104, "formation_energy_eV_per_atom": -0.23}], "energy_above_that_mixture_meV_per_atom": 205}, "measured": ["Measured at 300 K: a = 7.000 Å, b = 16.853 Å and c = 3.899 Å (Gourdon, Acta Crystallographica C, 1993; COD 2001736). The relaxed volume is 9.0% smaller. In the measured cell, the relaxed fractional coordinates put every atom but H within 0.11 Å of its measured place, and every H within 0.22 Å. A measured place of H is often rough, above all where it was found with X-rays, which hardly see H and put it too near the atom that it is bonded to.", "Measured: volume 9.58 Å³/atom (300 K, diffraction)."], "structure": {"cell": {"a": 6.862, "b": 16.7, "c": 3.654}, "sites": [["C", "4c", 0.0143, 0.0441, 0.277], ["C", "4c", 0.0802, 0.8213, 0.192], ["C", "4c", 0.1313, 0.9019, 0.1673], ["C", "4c", 0.1724, 0.4238, 0.9769], ["C", "4c", 0.218, 0.1481, 0.4094], ["H", "4c", 0.073, 0.4398, 0.7556], ["H", "4c", 0.1115, 0.3725, 0.1228], ["H", "4c", 0.185, 0.7765, 0.1035], ["H", "4c", 0.1398, 0.6681, 0.4953], ["H", "4c", 0.1793, 0.4752, 0.1608], ["N", "4c", 0.0911, 0.2049, 0.3154], ["N", "4c", 0.1891, 0.0697, 0.3936]], "relaxed_in": "r²SCAN+rVV10", "before_relaxation": {"source": "a measured one from the Crystallography Open Database", "space_group": "P2_12_12", "cell": {"a": 7, "b": 16.853, "c": 3.899}, "sites": [["C", "4c", 0.0152, 0.044, 0.2691], ["C", "4c", 0.0696, 0.8227, 0.1822], ["C", "4c", 0.1224, 0.9021, 0.157], ["C", "4c", 0.1858, 0.423, 0.9866], ["C", "4c", 0.2155, 0.1458, 0.4072], ["H", "4c", 0.095, 0.438, 0.794], ["H", "4c", 0.129, 0.375, 0.119], ["H", "4c", 0.1613, 0.7828, 0.1028], ["H", "4c", 0.1616, 0.6629, 0.4977], ["H", "4c", 0.184, 0.47, 0.154], ["N", "4c", 0.097, 0.2031, 0.3067], ["N", "4c", 0.1853, 0.0678, 0.3926]]}}, "notes_on_the_results": {"notes": ["DFT reaches this structure both by itself and after a learned potential has taken the relaxation's first steps. No distortion of lower symmetry was looked for, except any that an order of spins or orbitals brings, so the crystal may be unstable against one.", "Its volume ends 9% smaller and its cell's c ends 6% shorter than in the measured structure from which it began. The calculation leaves out thermal and zero-point expansion.", "The strongest bonds, judged by their lengths, form separate C₁₀H₁₀N₄ groups, and the shortest contact between those is H–H at 2.25 Å. Between atoms other than H it is C–C at 3.42 Å.", "No moments survive from a start with parallel spins.", "The band gap is indirect, from Γ to the zone-boundary point k = (0, 0, 0.5). The least direct gap lies at a point near k = (0, 0, 0.36). Here k is in the reciprocal axes of the conventional cell."]}, "run_times": {"relaxation_and_ground_state": ["The learned potential PET-MAD, first guess at the structure, which DFT may not use (48 atoms): 18 s on 4 vCPUs (AMD EPYC).", "r²SCAN+rVV10 single point, 2 runs (48 atoms, 24 k-points, spin-polarised): 15 to 21 s each on 16 vCPUs (Intel Xeon).", "r²SCAN+rVV10 relaxation, 5 runs (48 atoms): from 9 s (24 k-points, 2 steps) to 34 s (24 k-points, 13 steps) on 16 vCPUs (Intel Xeon), summing to 90 s.", "r²SCAN+rVV10 single point with band energies, 2 runs (48 atoms, 24 k-points): 18 s (bands at 25 k-points) and 29 s (bands at 57 k-points) on 16 vCPUs (Intel Xeon).", "Together these used 47 vCPU-minutes."]}}